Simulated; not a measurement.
{"formula": "CaPb5Te6", "space_group": "C2/m", "property": "orbital make-up of the electronic states", "method": {"name": "r²SCAN+rVV10, with Löwdin's projections of the states", "program": "our DFT code", "known_error": "In our tests on 61 crystals, our DFT code and VASP agreed within 0.05 eV on a centre and 1 point on a share nine times in ten, but another choice of orbitals often changes a share by 10 to 60% of itself, and typically moves a centre by 0.1 eV, or by 0.3 for an early metal's d and 0.7 for a metal's p."}, "notes": ["Our DFT code projects the states on free atoms' orbitals, made orthogonal by Löwdin's method, and our own script averages over energy, so counts and shares are approximate.", "A shell's centre is the mean energy of the middle 80% of its filled states, over all its element's atoms, and its marks are the means around their 10% and 90% points. Its count includes its share of the bonds, so a formally empty shell has one too.", "Energies are from the valence-band top, and states are counted down to −17 eV. A shell may have gaps between its marks, so its centre is a mean and needn't be a level. Weight in a distant band can pull a mark far out, and the centre too.", "The shares of the highest filled and the lowest empty state are means over any states that are degenerate with them. Those within 0.3 eV can differ, since a flatter band nearby can outweigh that state.", "The rest of the states lies in shells that aren't named, such as most elements' outer s, or in no orbital, as between the atoms. Most metals' empty p shells aren't projected on, so their neighbours' counts and shares take in part of that weight.", "The empty d shell of Ca is projected on for the shares, and not for the counts.", "The d shell of Ca is wide enough to take in part of the neighbours' states, so its weight in the filled states can be too high.", "These states are calculated without spin–orbit coupling, which would split Pb 6p and Te 5p, and could mix or swap the make-up of the band edges.", "The remaining notes are on the crystal's structure and ground state.", "Without spin–orbit coupling, the gap in r²SCAN+rVV10 of a compound of Pb, Bi or Po can be far wider than the real one, as it is in PbTe and Bi₂Te₃.", "With spin–orbit coupling a gap in r²SCAN+rVV10 is usually too narrow, so it needn't be nearer the real one than the gap without."], "structure": {"cell": {"a": 7.927, "b": 13.734, "c": 7.929, "beta": 109.45}, "sites": [["Ca", "2a", 0, 0, 0], ["Pb", "2d", 0, 0.5, 0.5], ["Pb", "4g", 0, 0.333, 0], ["Pb", "4h", 0, 0.1669, 0.5], ["Te", "4i", 0.2463, 0, 0.7519], ["Te", "8j", 0.2467, 0.1645, 0.2466]], "relaxed_in": "r²SCAN+rVV10", "starting_structure": "a calculated one from the Alexandria database"}, "values": {"filled_shells": {"Pb 6s": {"electrons_per_atom": 1.9, "centre_eV": -7.46, "lower_mark_eV": -9.9, "upper_mark_eV": -2.1}, "Pb 6p": {"electrons_per_atom": 1.8, "centre_eV": null, "lower_mark_eV": null, "upper_mark_eV": -1.2}, "Te 5s": {"electrons_per_atom": 1.8, "centre_eV": -10.54, "lower_mark_eV": -11.4, "upper_mark_eV": -7.7}, "Te 5p": {"electrons_per_atom": 4.6, "centre_eV": -1.88, "lower_mark_eV": -4.5, "upper_mark_eV": -0.6}}, "shares_within_0.3_eV_of_the_valence_band_top_percent": {"Te 5p": 74, "Pb 6s": 17, "Pb 6p": 4, "Ca 3d": 3, "Te 5s": 1, "the rest": 2}, "shares_within_0.3_eV_of_the_conduction_band_bottom_percent": {"Pb 6p": 74, "Te 5s": 15, "Te 5p": 5, "the rest": 5}, "shares_of_the_highest_filled_state_percent": {"Te 5p": 81, "Pb 6s": 17, "Pb 6p": 1, "the rest": 1}, "shares_of_the_lowest_empty_state_percent": {"Pb 6p": 74, "Te 5s": 19, "Te 5p": 2, "the rest": 5}}, "ground_state": {"method": "r²SCAN+rVV10", "program": "our DFT code", "energy_above_hull_meV_per_atom": 9, "magnetic_order": "none"}, "notes_on_the_results": {"notes": ["Part of Pb 6p lies far down, among the s bands, which pull its lower mark down to −10.2 eV, and can pull its centre too, which comes out at −3.28 eV, so neither is given as a value."]}, "run_times": {"this_property": ["Our DFT code, r²SCAN+rVV10 single point with density of states, 2 runs (12 atoms, 4×4×4 k-mesh, 648-point k-mesh for the density of states): 71 to 76 s each on 16 vCPUs (Intel Xeon).", "Of these, the runs added for the analysis of the shells (methods run: r²SCAN+rVV10) used 20 vCPU-minutes.", "Of these, the runs added for the analysis of the band edges (methods run: r²SCAN+rVV10) used 19 vCPU-minutes.", "A calculation may also rest on runs that weren't added for it."]}}